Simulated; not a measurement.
{"material": "amorphous ZrO₂ on monolayer MoSe₂", "family": "amorphous insulators on monolayer channels", "design": {"channel": "MoSe2", "host": "Zr", "guest": null, "share": 0.3, "nitrogen": 0}, "what": "band alignment of amorphous ZrO₂ and monolayer MoSe₂, as the mean of 16 stacks", "method": "A stack is periodic, with one perfect trigonal prismatic sheet of 12 formula units between the two faces of a film of the insulator. The film was melted and quenched alone by the learned potential PET-MAD, with every mass set to 25 u, and four hydrogens on each face, which extra anions balance (two H₂O in an oxide). Restraints kept it within 21 Å, the anions apart, and each hydrogen on an anion near its face. That potential, with D3's dispersion, laid the sheet on the film and set the stack's height. Then r²SCAN+rVV10 relaxed its atoms for up to about eight steps at Γ, and r²SCAN at one other k-point lined up the sheet and the film's middle by the potentials at their atoms. The insulator's edges are medians over 6 cells of the glass alone, which PET-MAD quenched and r²SCAN relaxed. They are from PBE0 with 1/ε∞ of exact exchange, in one snapshot of PET-MAD's zero-point and 300 K vibrations. The sheet is cut from the 2H crystal, as r²SCAN+rVV10 relaxes that. Its edges are the free sheet's in HSE06, each moved as spin–orbit coupling moves r²SCAN's. The code is our DFT code, but for the crystal, the spin–orbit shifts and the glass's ε∞, which are VASP's. The optical permittivity is from r²SCAN in VASP.", "check_against_measurements": {"summary": "This method failed its check, against 20 barriers for holes by photoemission on MoS₂ and WS₂ of one or more layers. A change of insulator was 1.31 eV off (root mean square), where 0.5 was allowed and predicting no change gives 1.28. The values were 1.0 eV off, and the worst, one each of TiO₂ and ZnO, 2.5 eV. Three changes of channel on silica were 0.95 eV off, against 0.57. Six conduction edges by internal photoemission were from 0.4 eV too low to 1.4 eV too high. These figures are from before hydrogen was tethered to the anions in the melt. The channel's gap, which the barrier for electrons subtracts, is unchecked, as are the density, the permittivity and the bonds.", "properties": {}}, "caveats": ["The barriers rest on the dipoles of the film's faces, which the potential and the assumed amount of hydrogen set, and the standard errors leave that out. The potential feels no long-range field, and nothing keeps a film unpolarised. So a stack's barriers are for the film's middle, between faces whose own can differ by 2 eV. An insulator that is grown on a sheet may meet it quite differently, and its screening of the sheet's gap isn't included.", "A stack has a gap if r²SCAN gives it over 0.3 eV at its one k-point. The others are averaged in, and the mean is unsound if they are the majority.", "By our own rule, a cell is partly crystallised if its cations' strongest Bragg peak is over half a perfect crystal's. Glassy ones have 0.15 to 0.4 of it, and some lie between.", "The hybrid's gaps of these glasses can miss those of real films by about 2 eV either way. Silica's is 9.9 eV against a measured 8.9 (Afanas'ev and Stesmans, 2000).", "The quick quench leaves defects in some films, such as molecules of water, or silicon with under four anions."], "percent_of_stacks_with_a_gap": 100.0, "channel_gap_ev": 1.799, "values": {"electron_barrier_ev": 1.47, "hole_barrier_ev": 2.178, "insulator_gap_ev": 5.448, "density_g_cm3": 5.262, "optical_permittivity": 4.525}, "standard_errors_of_sampling": {"electron_barrier_ev": 0.069, "hole_barrier_ev": 0.066, "insulator_gap_ev": 0.046, "density_g_cm3": 0.034, "optical_permittivity": 0.04}, "standard_deviation_between_stacks_ev": 0.241, "with_the_glass_edges_from": {"r2scan": {"electron_barrier_ev": 1.044, "hole_barrier_ev": 1.417}, "hse06": {"electron_barrier_ev": 1.405, "hole_barrier_ev": 2.129}, "dielectric_dependent_pbe0_at_rest": {"electron_barrier_ev": 1.683, "hole_barrier_ev": 2.358}}, "partly_crystallised_but_counted_with_the_rest": {"stacks": "1 of 16", "cells_of_the_glass": "0 of 6"}, "estimate_for_four_sheets": {"how": "No such stack was calculated. Four free sheets' edges are placed by the potentials at their outermost sheet's atoms, in the monolayer's line-up. They are from a 6×6 k-mesh, which can widen the gap by about 0.1 eV.", "electron_barrier_ev": 1.509, "hole_barrier_ev": 2.399, "channel_gap_ev": 1.539}, "definitions": "The barrier for holes is the channel's valence edge less the insulator's, and that for electrons is the insulator's conduction edge less the channel's. By our own rule, the glass's valence edge passes over one filled level for every 20 anions, which in oxides usually puts it 0.2 to 0.7 eV under the highest, and with nitrogen can put it further. Its conduction edge passes over up to as many empty levels that are spread over fewer than ten atoms.", "run_times": ["r²SCAN and HSE06 on the channel in our DFT code, 2 runs (3 to 12 atoms): 10 to 58 s each on 16 vCPUs (AMD EPYC).", "melt, quench and vibrations of the glass with PET-MAD, 6 runs (99 atoms): 888 to 1,535 s each on 4 vCPUs (AMD EPYC, Intel Xeon).", "r²SCAN relaxation of the glass in our DFT code, 6 runs (99 atoms): 70 to 394 s each on 16 vCPUs (AMD EPYC, Intel Xeon).", "levels of the glass in our DFT code, once with HSE06 and twice with dielectric-dependent PBE0, 6 runs (99 atoms): 195 to 486 s each on 16 vCPUs (AMD EPYC, Intel Xeon).", "melt and quench of the film with PET-MAD, 16 runs (129 atoms): 1,413 to 2,103 s each on 4 vCPUs (AMD EPYC).", "relaxation of the sheet on the film with PET-MAD and D3, 16 runs (165 atoms): 474 to 759 s each on 4 vCPUs (AMD EPYC).", "r²SCAN+rVV10 relaxation of the stack in our DFT code, 16 runs (165 atoms): 70 to 221 s each on 16 vCPUs (AMD EPYC)."]}